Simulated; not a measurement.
{"material": "amorphous SiO₂/largely crystalline HfO₂ with an oxide layer of 75% Ba and 25% V", "family": "dipole layers between amorphous silica and largely crystalline hafnia", "design": {"dopant": "V", "codopant": "Ba", "share": 75}, "added_cations_1e14_per_cm2": {"Ba": 5.44, "V": 1.81}, "method": "Learned potentials made this structure. NEP89 quenched the two films, and PET-MAD relaxed them, and then, with every mass set to 25 u, melted the middle of the stack at 5000 K, held it at 3200 K for 4.5 ps, cooled it to 1400 K in 9 ps and then to 100 K, and relaxed it. r²SCAN at 500 eV (PAW, Γ point, dipole correction) then relaxed it for up to 12 steps, towards 0.12 eV/Å. Atoms tagged 0 stayed where the potentials put them, and those tagged 2 moved as one body. The undoped stacks' and crystalline oxides' values were calculated beforehand in the DFT code, with the same PAW files. A threshold shift is the vacuum step of a blank, which is the same stack with a layer of HfO₂, less this stack's.", "check_against_measurements": "This method missed its check: for six elements, differences between mean shifts were 0.32 V off, where 0.25 was allowed and predicting no change gives 0.44. That supports a large change's direction, and not its size. The other quantities are unchecked. No measured shift was compared for Ba. No measured shift was compared for V.", "limits": "There is no silicon channel, gate metal or fixed charge, and the layer was put at the interface by hand. The potentials have no explicit long-range electrostatics. PET-MAD's energies favour large dipoles more than r²SCAN's do, so it probably exaggerates differences between layers. The slab's free faces can set its gap. The melt's height is fixed by an assumed volume for each oxide, which the added thickness mostly repeats.", "note": "This is one small glass. Its step scatters from glass to glass by 0.6 to 1.2 V, depending on the layer, so only the mean of many is a prediction. A state's shares are as the DFT code divides it among the atoms, and another division would give other shares.", "zero_of_the_shifts": "The blank only adds HfO₂ to HfO₂, which should shift nothing, yet its vacuum step lies 0.26 ± 0.05 V from that of the stack with no layer, for an unknown cause. So the zero of these shifts is unsure by about that much, and those from the blank were mostly more negative than the measured ones.", "threshold_shift_of_all_cells_V": {"mean": -1.229, "standard_error": 0.091, "cells": 128, "mean_from_the_stack_with_no_layer": -0.965}, "r2SCAN": {"vacuum_step_hafnia_less_silica_eV": 0.328, "slab_gap_eV": 2.969, "highest_filled_state_shares": {"O": 0.95, "Si": 0.0, "Hf": 0.04, "Ba": 0.0, "V": 0.0}, "lowest_empty_state_shares": {"O": 0.29, "Si": 0.0, "Hf": 0.02, "Ba": 0.02, "V": 0.67}, "threshold_shift_V": -2.714, "largest_force_left_eV_per_angstrom": 0.087, "dopants": {"Ba": {"effective_coordination_number": 4.71, "oxygen_bond_angstrom": 2.638, "share_of_its_oxygens_on_Si": 0.52, "share_of_its_oxygens_on_Hf": 0.57}, "V": {"effective_coordination_number": 3.85, "oxygen_bond_angstrom": 1.707, "share_of_its_oxygens_on_Si": 0.12, "share_of_its_oxygens_on_Hf": 0.38}}, "Si_O_Si_bridges": 42, "oxygens_on_one_Si": 12, "O_O_bonds": 0}, "structure_from_the_learned_potentials": {"cell_angstrom": [10.5, 10.5, 30.0], "elements": "O Si Si Si O O O Si O O O Si Si O Si O Si Si Si O Si O O Si O O O Si Si O O O O O Si O O Si O O Si O O O O Si O O Si O O O O Si O Si O O O Si Si O O Si O O O O O O O O Hf O O Hf O O O O Hf O O Hf Hf O Hf O O O Hf O Hf O O O O O Hf O Hf O O O Hf O O Hf O O Hf Hf O O Hf O O O O Hf Hf O O O O Hf O Hf O O Hf O O O Hf O O O Hf O Hf O O Hf Ba O O O Ba O O O O O Ba V O Ba Ba Ba V O O", "tags": "1110001111100100011011100101100111000101100000110010101100000111001000012121221112122112221111122121211122121111212222112211112222121122222211211111111111111111111", "positions_angstrom": [[5.75, 2.102, 11.736], [4.242, 2.464, 11.278], [6.716, 6.968, 9.225], [1.159, 3.825, 6.067], [6.919, 7.622, 6.082], [6.469, 1.469, 6.304], [10.064, 4.393, 10.062], [8.421, 4.468, 10.522], [9.15, 0.658, 18.608], [7.822, 0.644, 11.235], [7.001, 0.776, 13.717], [8.874, 3.632, 6.392], [10.361, 4.846, 8.568], [3.694, 8.784, 10.993], [3.841, 4.795, 5.871], [1.033, 4.197, 7.654], [7.846, 0.888, 6.981], [8.337, 1.398, 9.922], [3.184, 10.107, 10.234], [4.77, 3.497, 5.472], [5.132, 8.412, 11.61], [9.918, 1.069, 10.003], [8.358, 2.617, 16.75], [8.081, 8.376, 6.966], [1.217, 0.791, 8.304], [8.603, 4.787, 12.054], [1.856, 8.238, 7.484], [5.14, 6.558, 14.189], [0.469, 10.492, 9.458], [8.982, 2.022, 6.686], [10.392, 9.069, 8.936], [4.544, 5.127, 13.616], [6.016, 7.556, 10.559], [5.807, 9.834, 11.941], [2.26, 1.358, 7.201], [3.602, 4.779, 7.47], [3.718, 9.927, 8.694], [3.406, 4.024, 13.906], [2.317, 4.683, 5.278], [7.958, 2.976, 10.026], [5.109, 3.298, 16.32], [7.567, 8.204, 8.526], [1.594, 2.268, 6.052], [10.159, 4.002, 5.441], [4.715, 6.122, 5.549], [6.066, 3.047, 6.355], [10.305, 7.571, 15.282], [3.648, 1.051, 10.776], [0.318, 7.854, 7.96], [0.245, 6.421, 8.733], [5.171, 4.65, 17.172], [8.157, 9.908, 6.425], [1.886, 4.468, 13.996], [4.162, 3.597, 8.412], [3.664, 3.359, 15.432], [6.539, 0.749, 12.194], [7.372, 3.883, 5.83], [3.384, 2.216, 8.013], [7.768, 0.681, 8.567], [3.17, 9.232, 7.318], [5.41, 7.195, 6.559], [4.127, 3.602, 10.068], [7.596, 5.668, 9.722], [9.128, 1.18, 17.05], [5.585, 6.609, 8.074], [2.811, 0.039, 6.424], [1.593, 10.082, 10.528], [9.612, 7.793, 6.839], [8.996, 4.578, 7.715], [4.389, 8.449, 6.627], [5.712, 3.369, 7.927], [3.47, 2.953, 12.631], [4.142, 0.032, 24.293], [4.654, 6.637, 19.511], [5.614, 0.033, 22.908], [5.8, 1.954, 19.404], [2.849, 8.79, 24.665], [8.134, 7.031, 22.714], [6.154, 9.263, 15.662], [6.924, 8.8, 21.12], [2.768, 10.415, 20.611], [8.137, 3.532, 22.715], [2.206, 5.238, 20.998], [4.142, 3.533, 24.296], [6.726, 5.285, 23.2], [4.118, 1.436, 20.306], [3.002, 3.414, 20.531], [5.609, 7.034, 22.906], [0.043, 1.782, 24.716], [0.042, 8.784, 24.718], [6.246, 0.78, 15.594], [4.786, 3.836, 19.752], [8.548, 3.69, 20.663], [9.308, 8.834, 20.203], [7.125, 7.174, 19.035], [2.888, 0.034, 22.707], [5.29, 8.781, 24.721], [5.334, 1.97, 17.3], [9.394, 3.532, 24.296], [6.952, 5.293, 20.989], [1.475, 5.287, 23.194], [0.221, 1.465, 16.943], [1.682, 1.799, 21.065], [1.647, 8.73, 21.099], [1.479, 1.785, 23.193], [0.358, 7.036, 22.903], [1.906, 7.06, 18.745], [6.729, 1.783, 23.201], [8.286, 0.196, 16.114], [4.12, 8.91, 20.621], [4.198, 8.991, 16.022], [8.364, 7.102, 20.663], [5.614, 3.534, 22.909], [6.956, 1.785, 21.089], [1.478, 8.785, 23.192], [0.363, 0.034, 22.902], [0.04, 5.284, 24.719], [5.287, 5.284, 24.722], [4.441, 9.117, 17.907], [0.516, 1.81, 19.227], [9.392, 7.033, 24.296], [8.14, 0.027, 22.715], [9.483, 5.482, 20.636], [10.162, 4.61, 16.376], [6.594, 0.019, 19.188], [5.656, 8.6, 19.406], [2.886, 3.535, 22.712], [9.396, 0.031, 24.295], [8.1, 5.285, 24.669], [8.103, 1.785, 24.67], [8.246, 0.07, 20.5], [2.846, 5.289, 24.665], [4.196, 7.041, 15.416], [1.674, 7.729, 13.228], [6.727, 8.783, 23.199], [2.882, 7.042, 22.71], [0.361, 3.535, 22.903], [2.85, 1.786, 24.664], [4.139, 7.035, 24.294], [5.29, 1.783, 24.722], [2.835, 7.115, 20.438], [1.599, 0.139, 19.018], [8.1, 8.782, 24.672], [6.112, 5.283, 18.977], [8.016, 4.382, 14.442], [4.28, 0.404, 15.249], [1.998, 3.18, 18.839], [6.125, 2.896, 15.135], [2.22, 5.247, 17.046], [4.908, 7.632, 12.971], [9.864, 3.62, 18.917], [6.705, 6.462, 14.444], [7.863, 5.316, 17.478], [2.114, 9.159, 15.756], [0.832, 5.732, 12.153], [9.03, 4.119, 17.48], [0.185, 9.909, 13.958], [1.84, 1.26, 15.008], [0.229, 8.712, 18.009], [8.144, 8.699, 14.27], [0.986, 8.538, 14.52], [9.536, 1.813, 20.741], [7.241, 3.455, 19.117]]}, "structure_after_r2SCAN": {"cell_angstrom": [10.5, 10.5, 30.0], "elements": "O Si Si Si O O O Si O O O Si Si O Si O Si Si Si O Si O O Si O O O Si Si O O O O O Si O O Si O O Si O O O O Si O O Si O O O O Si O Si O O O Si Si O O Si O O O O O O O O Hf O O Hf O O O O Hf O O Hf Hf O Hf O O O Hf O Hf O O O O O Hf O Hf O O O Hf O O Hf O O Hf Hf O O Hf O O O O Hf Hf O O O O Hf O Hf O O Hf O O O Hf O O O Hf O Hf O O Hf Ba O O O Ba O O O O O Ba V O Ba Ba Ba V O O", "tags": "1110001111100100011011100101100111000101100000110010101100000111001000012121221112122112221111122121211122121111212222112211112222121122222211211111111111111111111", "positions_angstrom": [[5.682, 2.1, 11.782], [4.185, 2.467, 11.282], [6.708, 6.981, 9.225], [1.159, 3.825, 6.067], [6.919, 7.622, 6.082], [6.469, 1.469, 6.304], [10.022, 4.409, 10.063], [8.37, 4.456, 10.489], [8.805, 0.494, 18.643], [7.742, 0.66, 11.252], [6.922, 0.852, 13.784], [8.874, 3.632, 6.392], [10.361, 4.846, 8.568], [3.712, 8.807, 10.983], [3.841, 4.795, 5.871], [1.033, 4.197, 7.654], [7.846, 0.888, 6.981], [8.304, 1.381, 9.942], [3.179, 10.111, 10.231], [4.77, 3.497, 5.472], [5.118, 8.395, 11.627], [9.885, 1.039, 10.026], [7.893, 2.32, 16.735], [8.081, 8.376, 6.966], [1.217, 0.791, 8.304], [8.454, 4.764, 12.027], [1.856, 8.238, 7.484], [4.953, 6.442, 14.162], [0.46, 10.496, 9.464], [8.982, 2.022, 6.686], [10.392, 9.069, 8.936], [4.352, 5.008, 13.608], [6.038, 7.614, 10.542], [5.799, 9.793, 12.076], [2.26, 1.358, 7.201], [3.602, 4.779, 7.47], [3.718, 9.927, 8.694], [3.174, 3.939, 13.871], [2.317, 4.683, 5.278], [7.935, 2.962, 9.982], [4.728, 3.182, 16.327], [7.567, 8.204, 8.526], [1.594, 2.268, 6.052], [10.159, 4.002, 5.441], [4.715, 6.122, 5.549], [6.066, 3.047, 6.355], [10.168, 7.235, 14.601], [3.651, 1.061, 10.714], [0.318, 7.854, 7.96], [0.245, 6.421, 8.733], [4.723, 4.534, 17.18], [8.157, 9.908, 6.425], [1.659, 4.404, 13.905], [4.162, 3.597, 8.412], [3.313, 3.255, 15.4], [6.483, 0.755, 12.259], [7.372, 3.883, 5.83], [3.384, 2.216, 8.013], [7.768, 0.681, 8.567], [3.17, 9.232, 7.318], [5.41, 7.195, 6.559], [4.123, 3.606, 10.061], [7.572, 5.669, 9.682], [8.763, 0.95, 17.073], [5.585, 6.609, 8.074], [2.811, 0.039, 6.424], [1.589, 10.095, 10.527], [9.612, 7.793, 6.839], [8.996, 4.578, 7.715], [4.389, 8.449, 6.627], [5.712, 3.369, 7.927], [3.318, 2.892, 12.582], [3.731, -0.085, 24.291], [4.26, 6.532, 19.499], [5.203, -0.084, 22.906], [5.392, 1.831, 19.414], [2.438, 8.673, 24.663], [7.723, 6.914, 22.711], [5.813, 9.194, 15.397], [6.513, 8.672, 21.103], [2.367, 10.307, 20.622], [7.726, 3.415, 22.712], [1.814, 5.126, 20.985], [3.731, 3.416, 24.293], [6.315, 5.168, 23.197], [3.705, 1.33, 20.306], [2.603, 3.301, 20.537], [5.198, 6.917, 22.903], [-0.368, 1.665, 24.714], [-0.369, 8.667, 24.716], [5.981, 0.705, 15.613], [4.386, 3.72, 19.76], [8.13, 3.567, 20.66], [8.908, 8.704, 20.222], [6.75, 7.029, 19.008], [2.478, -0.084, 22.705], [4.879, 8.664, 24.719], [4.97, 1.863, 17.301], [8.983, 3.415, 24.294], [6.544, 5.175, 20.977], [1.064, 5.17, 23.192], [-0.167, 1.301, 16.924], [1.264, 1.693, 21.056], [1.25, 8.613, 21.076], [1.068, 1.668, 23.19], [-0.053, 6.919, 22.901], [1.515, 6.928, 18.723], [6.318, 1.666, 23.199], [7.955, -0.124, 16.204], [3.712, 8.82, 20.522], [3.899, 8.914, 15.907], [7.959, 6.969, 20.666], [5.203, 3.417, 22.906], [6.55, 1.671, 21.084], [1.067, 8.668, 23.189], [-0.048, -0.083, 22.9], [-0.37, 5.167, 24.716], [4.876, 5.167, 24.719], [4.209, 8.987, 17.775], [0.121, 1.709, 19.25], [8.981, 6.916, 24.293], [7.729, -0.09, 22.713], [9.076, 5.349, 20.619], [9.708, 4.333, 16.304], [6.222, -0.092, 19.179], [5.286, 8.471, 19.373], [2.476, 3.418, 22.709], [8.986, -0.086, 24.292], [7.689, 5.168, 24.667], [7.692, 1.668, 24.668], [7.843, -0.058, 20.515], [2.436, 5.172, 24.662], [3.928, 6.976, 15.285], [1.657, 7.992, 12.968], [6.316, 8.666, 23.196], [2.471, 6.925, 22.707], [-0.05, 3.418, 22.901], [2.439, 1.669, 24.662], [3.728, 6.918, 24.292], [4.88, 1.666, 24.719], [2.44, 6.999, 20.427], [1.22, 0.045, 19.008], [7.689, 8.665, 24.669], [5.703, 5.161, 18.973], [7.684, 4.15, 14.347], [3.986, 0.369, 15.258], [1.59, 3.082, 18.838], [5.752, 2.808, 15.142], [1.824, 5.103, 17.042], [4.866, 7.469, 12.877], [9.424, 3.473, 18.873], [6.5, 6.306, 14.495], [7.425, 5.104, 17.4], [1.79, 9.007, 15.676], [0.479, 5.854, 12.356], [8.561, 3.884, 17.429], [-0.124, 9.873, 13.909], [1.52, 1.19, 15.054], [-0.118, 8.638, 18.078], [7.875, 8.562, 14.221], [0.786, 8.504, 14.288], [9.128, 1.706, 20.749], [6.838, 3.326, 19.098]]}, "run_times": ["melt and quench of 2 cells with the learned potential PET-MAD, 64 runs (163 atoms): 2,195 to 5,053 s each on 4 vCPUs (AMD EPYC, Intel Xeon).", "r²SCAN relaxation, 128 runs (163 atoms): 127 to 901 s each on 16 vCPUs (AMD EPYC, Intel Xeon).", "HSE06 single point, 4 runs (163 atoms): 440 to 866 s each on 16 vCPUs (AMD EPYC, Intel Xeon)."]}